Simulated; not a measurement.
{"formula": "KNpB12", "space_group": "Fm-3m", "property": "orbital make-up of the electronic states", "method": {"name": "r²SCAN, with Löwdin's projections of the states", "program": "our DFT code", "known_error": "In our tests on 61 crystals, our DFT code and VASP agreed within 0.05 eV on a centre and 1 point on a share nine times in ten, but another choice of orbitals often changes a share by 10 to 60% of itself, and typically moves a centre by 0.1 eV, or by 0.3 for an early metal's d and 0.7 for a metal's p."}, "notes": ["Our DFT code projects the states on free atoms' orbitals, made orthogonal by Löwdin's method, and our own script averages over energy, so counts and shares are approximate.", "A shell's centre is the mean energy of the middle 80% of its filled states, over all its element's atoms, and its marks are the means around their 10% and 90% points. Its count includes its share of the bonds, so a formally empty shell has one too.", "Energies are from the Fermi level, and states are counted down to −12 eV, or −17 for K 3p, Np 6d and B 2p. A shell may have gaps between its marks, so its centre is a mean and needn't be a level. Weight in a distant band can pull a mark far out, and the centre too.", "In reality the 5f states of Np are much changed by spin–orbit coupling and by correlation, which are left out, so their figures are only a rough guide.", "Densities of states are of both spins, and are converged to about 5%, except beside narrow peaks and in dips. Those at the Fermi level are averaged over about 0.1 eV, so beside a steep edge they take in its tail.", "The empty d shell of K isn't projected on, though those of Ca, Sr and Ba are. So the other atoms' figures take in part of that weight, and can read up to about a fifth higher than they would beside one of those three.", "The rest of the states lies in shells that aren't named, such as most elements' outer s, or in no orbital, as between the atoms. Most metals' empty p shells aren't projected on, so their neighbours' counts and shares take in part of that weight.", "The d shell of Np is wide enough to take in part of the neighbours' states, so its weight in the filled states and at the Fermi level can be too high.", "The remaining notes are on the crystal's structure and ground state.", "A partly filled 5f shell has several states in r²SCAN, and a calculation can end in one that is up to 0.1 eV per atom above the lowest, with another gap and another ranking of the magnetic orders. In our tests, r²SCAN's volumes for metals with moments on uranium, plutonium or americium ran from 6% too small to 15% too large.", "The ground state's moments on neptunium are the spins alone, without the orbital moments that spin–orbit coupling brings. The real moments on neptunium, and their order, may be quite different, and in many such metals they vanish.", "DFT can miss strong correlation in the 5f bands of neptunium, so the real states at the Fermi level may be quite different.", "r²SCAN can give a metal moments that are too large, or that the real one lacks, and can choose the wrong order."], "caution": "The crystal's structure or ground state is in some doubt; see the notes after the results.", "values": {"filled_shells": {"K 3p": {"electrons_per_atom": 6.0, "centre_eV": -13.22, "lower_mark_eV": -13.3, "upper_mark_eV": -12.1}, "Np 6d": {"electrons_per_atom": 1.5, "centre_eV": -4.67, "lower_mark_eV": -9.9, "upper_mark_eV": -1.5}, "Np 5f": {"electrons_per_atom": 4.2, "centre_eV": -0.69, "lower_mark_eV": -2.0, "upper_mark_eV": -0.3}, "B 2p": {"electrons_per_atom": 2.4, "centre_eV": -4.26, "lower_mark_eV": -10.7, "upper_mark_eV": -1.3}}, "states_at_the_fermi_level_per_eV_per_atom": 0.032, "mean_states_per_eV_per_atom_in_ranges_from_the_fermi_level": {"−1.5 to 0 eV": 0.37, "−0.3 to 0 eV": 0.12, "0 to 0.3 eV": 0.017, "0 to 1.5 eV": 0.14}, "shares_at_the_fermi_level_percent": {"B 2p": 66, "Np 5f": 25, "Np 6d": 8, "the rest": 1}, "states_at_the_fermi_level_per_eV_per_atom_of_its_element": {"Np 6d": 0.034, "Np 5f": 0.11, "B 2p": 0.025}}, "structure": {"cell": {"a": 8.322}, "sites": [["K", "4a", 0, 0, 0], ["Np", "4b", 0.5, 0.5, 0.5], ["B", "48g", 0.1011, 0.25, 0.25]], "relaxed_in": "r²SCAN", "starting_structure": "a calculated one from the Alexandria database"}, "ground_state": {"method": "r²SCAN", "program": "our DFT code", "energy_above_hull_meV_per_atom": 0, "magnetic_order": "antiferromagnetic", "kind_of_order_is_decided_in_this_method": false}, "notes_on_the_results": {"notes": ["Within 1.5 eV of the Fermi level the density of states, per eV and atom and averaged over about 0.1 eV, is highest (0.63) at −0.45 eV. It stays above half of that from −0.88 to −0.28 eV. Within 1.5 eV of the Fermi level it is lowest (0.017) at +0.10 eV.", "The remaining notes are on the crystal's structure and ground state.", "Its orders lie further apart than couplings of spins could put them, mostly by their fillings of the 5f orbitals, so the order is in doubt."]}, "run_times": {"this_property": ["Our DFT code, r²SCAN single point with density of states (28 atoms, 7×7×7 k-mesh, 13×13×13 k-mesh for the density of states, spin-polarised): 2.2 min on 16 vCPUs (Intel Xeon)."]}}